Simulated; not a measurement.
{"formula": "ZrPt4Zn3", "space_group": "Pmma", "property": "optical response and colour of a metal", "method": {"name": "r²SCAN", "program": "dft", "known_error": "In our tests on 21 metals, its reflectance near 633 nm missed the measured one by 4 percentage points in the median, but by 19 to 28 in copper, TiN and AuAl₂, and in an earlier test by 38 in VN."}, "notes": ["The spectrum is that of independent particles, without local fields or spin–orbit coupling. The free electrons' damping isn't calculated, but taken as 0.1 eV. The transitions between bands are smeared by 0.1 eV, and their lifetimes, which would smooth peaks and dips, are left out.", "A reflectance is a flat surface's at normal incidence, and the colour is that of its mirror reflection in daylight. They and ε are means over polarisations. The film is free-standing and has that mean ε, and the sunlight is AM1.5G. The sphere is far smaller than the wavelength, and a value for a range is a mean over photon energy.", "The lowest plasmon is taken as the first energy at which ε₁ rises through zero with an ε₂ under 2, or under 5 if that zero is sharp. The strongest peak of energy loss can lie far higher. Over 8 eV ε₁ often grazes zero, so the plasmon can be many eV wide, and another zero could have counted. Its energy hasn't been tested against measurement."], "structure": {"cell": {"a": 9.122, "b": 5.746, "c": 4.676}, "sites": [["Zr", "2a", 0, 0, 0], ["Pt", "4h", 0, 0.259, 0.5], ["Pt", "4k", 0.25, 0.2612, 0.0968], ["Zn", "2b", 0, 0.5, 0], ["Zn", "2e", 0.25, 0, 0.5771], ["Zn", "2f", 0.25, 0.5, 0.5968]], "relaxed_in": "r²SCAN", "starting_structure": "a calculated one from the Alexandria database"}, "values": {"unscreened_plasma_energy_of_free_electrons_eV": 4.3, "least_unscreened_plasma_energy_over_polarisations_eV": 3.91, "polarisation_of_plasmon_and_onset": "along a", "lowest_plasmon_eV": 13.4, "interband_onset_eV": null, "reflectance_percent": {"450 nm": 50, "550 nm": 52, "633 nm": 57, "650 nm": 58}, "permittivity_at_633_nm": {"ε1": -2.8, "ε2": 20}, "interband_ε2": {"0.5 eV": 30, "0.75 eV": 34, "1 eV": 38, "1.25 eV": 46, "1.5 eV": 33, "2 eV": 19, "3 eV": 16, "5 eV": 9.2}, "plasmonic_quality_−ε1/ε2_at_633_nm": 0.14, "colour_CIELAB": {"L*": 77, "a*": 4, "b*": 3, "C*": 4}, "sunlight_absorbed_by_an_opaque_piece_percent": 41, "daylight_through_a_10_nm_film_percent": 25, "width_of_hyperbolic_range_eV": 0.0, "absorption_of_a_small_sphere_in_water_um2_per_um3": {"400 to 700 nm": 14, "700 to 1350 nm": 4.0}, "mean_interband_ε2_from_800_to_2500_nm": 38}, "ground_state": {"method": "r²SCAN", "program": "dft", "energy_above_hull_meV_per_atom": 27, "magnetic_order": "none"}, "notes_on_the_results": {"notes": ["The free electrons' plasma energy is 4.30 eV (4.5 along a, 3.9 along b and 4.5 along c). The plasmon is given for light polarised along a, where the crystal conducts best. That polarisation's ε₁ first rises through zero at 0.65 eV, but with an ε₂ of 32 that is too damped to count as a plasmon. The lowest zero that is sharp, or has little loss, is the plasmon at 13.40 eV.", "Up to 8 eV, the mean ε₂ of the transitions between bands has a local peak of 47 at 1.2 eV. For light polarised along a, the ε₂ of the transitions between bands is already over 1 at 0.3 eV, the lowest energy that is looked at, so no onset is given. A clear window, in which it stays under 1 just above the plasmon, is looked for only where the plasmon lies under 5 eV.", "At 633 nm, by axis, ε is −8.6 + 18i along a, 0.32 + 21i along b and −0.21 + 20i along c. Depending on the polarisation, it reflects 63% along a, 54% along b and 54% along c, a contrast of 9 points.", "The absorption of a small sphere of it in water has no strong, clear peak between 0.5 and 5 eV, but rises to 53 μm² per μm³ by 5 eV. The sphere's plasmon needs ε₁ near −3.5 and a small ε₂.", "From 4.58 eV to 5.24 eV, ε₁ is negative for one polarisation and positive for another, and that is the widest of several such stretches. But to count as hyperbolic it has to be larger in size than ε₂ in both, and no such range is 0.05 eV wide. Within that stretch it comes nearest at 4.96 eV, where ε is −2.5 + 9.5i along a, 0.98 + 9.2i along b and −1.3 + 9.2i along c."]}, "run_times": {"this_property": ["r²SCAN single point with independent-particle optics (16 atoms, 252 k-points, 126-point k-mesh for the optics, 247 bands, k·p interpolation between the k-points): 5.9 min on 4 vCPUs (Intel Xeon)."]}}